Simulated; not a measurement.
{"formula": "VNi2Pd", "space_group": "I4/mmm", "property": "Bader charges", "method": {"name": "r²SCAN, with Bader's analysis of the density", "program": "our DFT code", "known_error": "In our tests on over 100 crystals, our DFT code's and VASP's mean charges of an element differed by 0.01 e in the median, and by about 0.3 e at most, in perchlorates, where our DFT code's match a calculation with all the electrons."}, "notes": ["A Bader charge is not an oxidation state: in a salt it's usually smaller, and in an alloy it also counts how the atoms share the space.", "Our own script averages the atoms' charges, and gives any maximum of the density on a bond between two like atoms of a non-metal or metalloid to those atoms.", "Electrons between the atoms, as in an electride, count as an atom's unless the density has a maximum there.", "The remaining notes are on the crystal's structure and ground state.", "r²SCAN can give a metal moments that are too large, or that the real one lacks, and can choose the wrong order."], "values": {"mean_charges_e": {"V": 1.2, "Ni": -0.25, "Pd": -0.7}, "mean_basin_volumes_Å3": {"V": 9.4, "Ni": 11.8, "Pd": 15.4}}, "structure": {"cell": {"a": 3.641, "c": 7.302}, "sites": [["V", "2a", 0, 0, 0], ["Ni", "4d", 0, 0.5, 0.25], ["Pd", "2b", 0, 0, 0.5]], "relaxed_in": "r²SCAN", "starting_structure": "a calculated one from the Alexandria database"}, "ground_state": {"method": "r²SCAN", "program": "our DFT code", "energy_above_hull_meV_per_atom": 69, "magnetic_order": "antiferromagnetic"}, "run_times": {"this_property": ["Our DFT code, r²SCAN single point with Bader charges (8 atoms, 2,400 k-points, spin-polarised): 58 s on 16 vCPUs (AMD EPYC)."]}}